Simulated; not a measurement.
{"property": "migration barrier, by several methods", "host": "SiC", "host_structure": "3C", "defect": "interstitial Pd", "charge": 0, "unpaired_electrons": 0, "definition": "The highest point of the lowest path that was found on which the guest can travel without end in at least one direction, counted from the defect's lowest form (a form is a relaxed local minimum), at a fixed charge and spin. As for diffusion in equilibrium, the path needn't pass through that form, though a guest that starts there has to get out of it first. The guest may take a host atom's site while that atom stays beside it (within 3.3 Å for the lowest form, unless the path has a lower one, and about 4.7 Å on the way, or 0.3 Å more in the larger cell). It leaves out the energy to form the defect, and any trapping at others. That path is r²SCAN's, for travel in all three dimensions, to within about 0.05 eV. A rough first look in r²SCAN tried the charges +2, +1 and 0. This one was taken as the lowest of those over part of the gap. It needn't be the stable one at a given Fermi level.", "in_every_method": "The structures are r²SCAN's, in fixed supercells on the host's r²SCAN lattice, and the other methods' values are at those. A method shares the doubts of those that it builds on. There is no zero-point, thermal or spin–orbit term, and the two functionals have no added dispersion term. The values are for supercells with no spin polarisation, and a state with opposite moments on two parts of the defect can be lower.", "check_against_measurements": "Only the two functionals were set against measurements of anything like this defect. The search can miss a lower form or path, which no later method would mend, and a measured barrier can include trapping or be along a harder direction.", "methods": [{"method": "r²SCAN", "program": "dft", "how": "Plane-wave PAW DFT, on the host's r²SCAN lattice, with the supercell fixed and all atoms free. Forms were relaxed from many starts and joined by climbing-image elastic bands, in r²SCAN at 420 eV, in 128 sites with one mean-value k-point. The search then went on from its low forms and hops in 250 sites with one mean-value k-point. In all it took 41 relaxations and 19 bands in r²SCAN. r²SCAN's barrier is from single points on the deciding structures, at 520 eV with 2×2×2 k-points. Those runs were made earlier, and aren't among the times below.", "known_error": "It missed 10 loosely measured barriers of interstitials, most in nitrides, by 0.43 eV on average (at worst 1.15 too low).", "barrier_eV": 1.86}, {"method": "HSE06", "program": "dft", "how": "r²SCAN's value, plus the change from r²SCAN to HSE06 in self-consistent single points, in 128 sites at 520 eV with one mean-value k-point.", "known_error": "With its own structures it did about as well as r²SCAN on those.", "barrier_eV": 1.94}, {"method": "RPA+ on r²SCAN's orbitals", "program": "dft", "how": "r²SCAN's value, plus the change from r²SCAN to exact exchange with random-phase correlation and a local short-range correction, evaluated once on r²SCAN's orbitals. That is for the whole cell of 128 sites at 500 eV, without the cores' correlation, at the one k-point (½, ½, 0).", "known_error": "It wasn't checked on this sort of defect, and was no nearer than r²SCAN to other guests' measured barriers. Another k-point moved its change by up to 0.24 eV in a test with a small gap, and by 0.03 or less in four others.", "barrier_eV": 1.96, "each_run_with_its_scf": ["21.9 minutes on 32 vCPUs, with 24 GiB", "22.9 minutes on 32 vCPUs, with 24 GiB"]}, {"method": "RPA+ on HSE06's orbitals", "program": "dft", "how": "HSE06's value, plus the change from HSE06 to exact exchange with random-phase correlation and a local short-range correction, evaluated once on HSE06's orbitals. That is for the whole cell of 128 sites at 500 eV, without the cores' correlation, at the one k-point (½, ½, 0).", "known_error": "It wasn't checked on this sort of defect, and was no nearer than r²SCAN to other guests' measured barriers. Other k-points moved its change by up to 0.05 eV in five hops in Si and Ge.", "barrier_eV": 1.96, "each_run_with_its_scf": ["31.0 minutes on 32 vCPUs, with 38 GiB", "30.2 minutes on 32 vCPUs, with 38 GiB"]}, {"method": "CCSD(T) embedded in RPA+", "program": "dft", "how": "The value in RPA+ on HSE06's orbitals, plus the change when coupled cluster with singles, doubles and perturbative triples replaces it for 58 electrons on and around 1 Pd, 5 C and 7 Si, in the same cell and at the same k-point. It keeps about 8 to 11 virtual natural orbitals for each occupied one, with an MP2 correction for more. The rest of the crystal stays in RPA+.", "known_error": "It wasn't checked on this sort of defect, and was no nearer than r²SCAN to other guests' measured barriers. A larger region or more virtual orbitals moved it by up to 0.03 eV in five simple closed-shell hops.", "barrier_eV": 2.11, "each_run_with_its_scf_and_rpa": ["75.8 minutes on 32 vCPUs, with 42 GiB", "67.1 minutes on 32 vCPUs, with 42 GiB"]}], "warnings_in_those_runs": {"correlation_precision": "With these settings, the correlated method runs partly below double precision."}, "structures": {"about": "r²SCAN's places in the smaller cell, in Å, of the atoms near the change, at the minimum and then at the saddle, where like atoms are paired by nearness. The saddle needn't lie beside the minimum, so the arrows needn't show a single hop, and an atom's periodic image may be nearer to the guest than the place that is shown. A star marks CCSD(T)'s region.", "unit_cell_ang": [[4.356, 0.0, 0.0], [0.0, 4.356, 0.0], [0.0, 0.0, 4.356]], "supercell_ang": [[0.0, 8.713, 8.713], [8.713, 0.0, 8.713], [8.713, 8.713, 0.0]], "atoms": ["Pd* 0.00 0.00 0.00 → -0.62 -1.17 0.97", "C* 1.21 -1.14 1.21 → 1.35 -0.80 1.33", "Si* 0.00 -2.28 0.00 → -0.18 -2.59 -0.44", "C* -1.21 -1.14 -1.21 → -1.16 -1.09 -1.25", "C* -1.18 1.24 1.18 → -1.08 1.20 1.13", "C* 1.18 1.24 -1.18 → 1.08 1.12 -1.08", "Si* 0.01 0.04 2.31 → 0.16 0.24 2.38", "Si* -2.32 0.04 -0.01 → -2.25 0.08 -0.03", "Si* -2.18 -2.14 2.18 → -2.24 -2.17 2.21", "C* -1.11 -3.26 1.11 → -1.16 -3.39 1.06", "Si* 2.32 0.04 0.01 → 2.21 0.07 0.03", "Si* -0.01 0.04 -2.32 → 0.00 0.03 -2.20", "Si* 0.00 2.35 0.00 → 0.00 2.23 0.01", "C -1.11 -1.07 3.29 → -1.08 -1.01 3.34", "C -3.30 -1.07 1.10 → -3.33 -1.05 1.09", "Si 2.23 -2.19 2.22 → 2.21 -2.11 2.21"]}, "run_times": ["r²SCAN single point, in the DFT code, 2 runs (129 atoms): 10 s each on 16 vCPUs (AMD EPYC).", "HSE06 single point, in the DFT code, 2 runs (129 atoms): 50 to 51 s each on 16 vCPUs (AMD EPYC).", "RPA+ single point on r²SCAN's orbitals, in the DFT code, 2 runs (129 atoms): 1,315 to 1,376 s each on 32 vCPUs (AMD EPYC).", "RPA+ single point on HSE06's orbitals, in the DFT code, 2 runs (129 atoms): 1,817 to 1,860 s each on 32 vCPUs (AMD EPYC).", "CCSD(T) within RPA+ single point on HSE06's orbitals, in the DFT code, 2 runs (129 atoms): 4,025 to 4,551 s each on 32 vCPUs (AMD EPYC)."]}